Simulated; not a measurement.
{"material": "Au2InGa2", "structure_type": "space group P6_3/mmc", "space_group": "P6_3/mmc (194)", "method": "Plane-wave PAW DFT, on a perfect, fully ordered crystal. r²SCAN, PBEsol and RPBE each relaxed it at 0 K within its space group, and searched its primitive cell for a lower electronic or magnetic state. Each keeps its own lattice. The main method is r²SCAN, whose lattice and moments any further method takes, with no such search. Spin–orbit coupling is left out unless it's named. Each film or square line is a flawless single crystal at 295 K, with the bulk's bands, and with walls that are assumed to scatter every electron diffusely. Grain boundaries, liners, surface states and confinement are left out, so the narrowest widths only show that model's limit. It's solved in the relaxation-time approximation, in which each state takes the transport time of the nearest patch of the Fermi surface in the bulk's full Boltzmann solution for scattering by phonons. A mean is over 192 evenly spread orientations, as for long grains in series.", "lab_check": "This model passed its lab check on elemental metals' films. With diffuse faces the main method differed from 16 measured rises in resistivity of thin single-crystal films, of 6 elemental metals and nearly all from one laboratory, by 39% on average (12 too low), where our limit for passing is 50%, and gave about half of the one magnet's. It differed from 12 less certain values by a factor of 1.5 on average. An earlier study of this model missed a stricter limit on more films. Lines are unchecked. No compound has a firm check.", "conventional_cell_by_method": {"r²SCAN": {"a_A": 4.2217, "c_A": 13.0581}, "PBEsol": {"a_A": 4.2113, "c_A": 12.9531}, "RPBE": {"a_A": 4.374, "c_A": 13.2251}}, "primitive_cell_in_r²SCAN": {"vectors_A": [[4.2217, 0.0, 0.0], [-2.1109, 3.6561, 0.0], [0.0, 0.0, 13.0581]], "fractional_sites": [["Au", 0.3333, 0.6667, 0.1378], ["Au", 0.6667, 0.3333, 0.6378], ["Au", 0.6667, 0.3333, 0.8622], ["Au", 0.3333, 0.6667, 0.3622], ["In", 0.0, 0.0, 0.25], ["In", 0.0, 0.0, 0.75], ["Ga", 0.3333, 0.6667, 0.5627], ["Ga", 0.6667, 0.3333, 0.0627], ["Ga", 0.6667, 0.3333, 0.4373], ["Ga", 0.3333, 0.6667, 0.9373]]}, "largest_difference_from_a_fuller_solution_on_the_Cartesian_axes_at_5_to_20_nm_percent": {"r²SCAN": 3.8, "PBEsol": 3.1, "RPBE": 2.6, "r²SCAN with spin–orbit coupling": 3.6}, "widths_nm": [2, 3, 4, 5, 7, 10, 15, 20, 30, 50], "mean_resistivity_uohm_cm": {"r²SCAN": {"bulk": 13.2, "film": [43.7, 34.7, 29.8, 26.7, 23.1, 20.2, 17.8, 16.6, 15.4, 14.5], "line": [82.0, 59.5, 48.1, 41.2, 33.2, 27.1, 22.3, 19.9, 17.6, 15.7]}, "PBEsol": {"bulk": 14.0, "film": [43.3, 34.6, 29.9, 27.0, 23.4, 20.6, 18.4, 17.2, 16.1, 15.2], "line": [79.3, 58.0, 47.2, 40.6, 33.0, 27.2, 22.6, 20.4, 18.1, 16.4]}, "RPBE": {"bulk": 19.4, "film": [48.1, 39.4, 34.7, 31.7, 28.2, 25.5, 23.4, 22.3, 21.3, 20.5], "line": [81.2, 60.9, 50.5, 44.3, 37.0, 31.5, 27.3, 25.2, 23.1, 21.5]}, "r²SCAN with spin–orbit coupling": {"bulk": 15.1, "film": [48.8, 38.8, 33.4, 30.0, 25.9, 22.7, 20.1, 18.8, 17.5, 16.5], "line": [91.0, 66.1, 53.5, 45.8, 37.0, 30.3, 25.0, 22.4, 19.8, 17.8]}}, "least_and_most_of_the_orientations_tried_in_r²SCAN_uohm_cm": {"film": {"5 nm": [18.3, 48.5], "10 nm": [13.9, 34.7], "20 nm": [11.6, 27.4]}, "line": {"5 nm": [28.7, 77.2], "10 nm": [19.0, 48.4], "20 nm": [14.1, 33.9]}}, "by_top_face_in_r²SCAN_uohm_cm": {"(0001), with the current along [11-20]": {"film": {"5 nm": 18.3, "10 nm": 13.9, "20 nm": 11.6}, "line": {"5 nm": 28.7, "10 nm": 19.0, "20 nm": 14.1}}, "(0001), with the current at right angles to [11-20]": {"film": {"5 nm": 18.3, "10 nm": 13.9, "20 nm": 11.6}, "line": {"5 nm": 29.1, "10 nm": 19.2, "20 nm": 14.2}}, "(10-10), with the current along [-12-10]": {"film": {"5 nm": 19.0, "10 nm": 14.6, "20 nm": 12.1}, "line": {"5 nm": 28.7, "10 nm": 19.0, "20 nm": 14.1}}, "(10-10), with the current at right angles to [-12-10]": {"film": {"5 nm": 44.9, "10 nm": 33.6, "20 nm": 27.1}, "line": {"5 nm": 77.2, "10 nm": 48.4, "20 nm": 33.9}}, "(11-20), with the current along [1-100]": {"film": {"5 nm": 20.4, "10 nm": 15.1, "20 nm": 12.2}, "line": {"5 nm": 29.1, "10 nm": 19.2, "20 nm": 14.2}}, "(11-20), with the current at right angles to [1-100]": {"film": {"5 nm": 48.5, "10 nm": 34.7, "20 nm": 27.4}, "line": {"5 nm": 77.2, "10 nm": 48.4, "20 nm": 33.9}}, "(10-11), with the current along [-12-10]": {"film": {"5 nm": 19.3, "10 nm": 14.7, "20 nm": 12.1}, "line": {"5 nm": 28.8, "10 nm": 19.1, "20 nm": 14.1}}, "(10-11), with the current at right angles to [-12-10]": {"film": {"5 nm": 43.4, "10 nm": 32.0, "20 nm": 25.8}, "line": {"5 nm": 72.4, "10 nm": 45.7, "20 nm": 32.2}}}, "mean_resistivity_of_a_10_nm_line": {"range_across_methods_as_percent_of_their_mean": 15.0, "over_copper's_in_the_same_functional": {"r²SCAN": 3.34, "PBEsol": 3.39, "RPBE": 3.63, "r²SCAN with spin–orbit coupling": 3.73}}, "mean_resistivity_of_a_5_nm_line": {"range_across_methods_as_percent_of_their_mean": 12.0, "over_copper's_in_the_same_functional": {"r²SCAN": 2.84, "PBEsol": 2.83, "RPBE": 2.87, "r²SCAN with spin–orbit coupling": 3.16}}, "run_times": ["r²SCAN relaxation of the crystal, with a search for lower electronic states, in the DFT code (10 atoms): 94 s on 32 vCPUs (AMD EPYC).", "PBEsol relaxation of the crystal, with a search for lower electronic states, in the DFT code (10 atoms): 67 s on 32 vCPUs (AMD EPYC).", "RPBE relaxation of the crystal, with a search for lower electronic states, in the DFT code (10 atoms): 66 s on 32 vCPUs (AMD EPYC 9755).", "r²SCAN phonons and phonon-limited resistivity, in the DFT code (10 atoms): 2,524 s on 32 vCPUs (AMD EPYC 9755).", "PBEsol phonons and phonon-limited resistivity, in the DFT code (10 atoms): 129 s on one H100.", "RPBE phonons and phonon-limited resistivity, in the DFT code (10 atoms): 1,283 s on 32 vCPUs (AMD EPYC).", "r²SCAN with spin–orbit coupling phonons and phonon-limited resistivity, in the DFT code (10 atoms): 350 s on one H100."]}